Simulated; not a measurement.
{"formula": "Sn3S4", "space_group": "R-3m", "property": "Bader charges", "method": {"name": "r²SCAN+rVV10, with Bader's analysis of the density", "program": "our DFT code", "known_error": "In our tests on over 100 crystals, our DFT code's and VASP's mean charges of an element differed by 0.01 e in the median, and by about 0.3 e at most, in perchlorates, where our DFT code's match a calculation with all the electrons."}, "notes": ["Sites are numbered by element in the order of the structure's list, and are given only where an element's atoms differ by 0.05 e or more.", "A Bader charge is not an oxidation state: in a salt it's usually smaller, and in an alloy it also counts how the atoms share the space.", "Our own script averages the atoms' charges, and gives any maximum of the density on a bond between two like atoms of a non-metal or metalloid to those atoms.", "Electrons between the atoms, as in an electride, count as an atom's unless the density has a maximum there.", "The values leave out spin–orbit coupling."], "structure": {"cell": {"a": 3.913, "c": 37.184}, "sites": [["Sn", "3a", 0, 0, 0], ["Sn", "6c", 0, 0, 0.2407], ["S", "6c", 0, 0, 0.1283], ["S", "6c", 0, 0, 0.3748]], "relaxed_in": "r²SCAN+rVV10", "starting_structure": "a calculated one from the Alexandria database"}, "values": {"mean_charges_e": {"Sn": 1.21, "S": -0.91}, "charges_of_unlike_sites_e": {"S1": -0.85, "S2": -0.97}, "mean_basin_volumes_Å3": {"Sn": 19.2, "S": 26.7}}, "ground_state": {"method": "r²SCAN+rVV10", "program": "our DFT code", "energy_above_hull_meV_per_atom": 97, "magnetic_order": "none"}, "run_times": {"this_property": ["Our DFT code, r²SCAN+rVV10 single point with Bader charges (7 atoms, 675 k-points): 12 s on 4 vCPUs (AMD EPYC)."]}}